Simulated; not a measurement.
{"formula": "Ti2N", "space_group": "P4_2/mnm", "property": "phonon-limited electrical resistivity", "method": {"name": "Harmonic phonons and their coupling to the electrons by linear response in r²SCAN, without spin–orbit coupling, and then the Boltzmann equation, whose result our own script scales to the converged plasma energy", "program": "dft", "known_error": "In our tests it gave 0.35 to 1.6 times the measured resistivities of 37 compounds, and typically 0.85 times."}, "notes": ["The mesh of phonons stands for a supercell 12 Å wide. The electrons' smearing of 0.4 eV, with which the phonons were calculated, can hide a weak charge-density wave.", "The resistivity that is given without an axis is the inverse of the conductivity's mean over directions, the mean free path is a mean too, and the plasma energy a root mean square.", "In our tests on 20 superconductors, λ in r²SCAN was typically 1.5 times the value inferred from experiment."], "structure": {"cell": {"a": 4.935, "c": 3.022}, "sites": [["Ti", "4f", 0.2968, 0.2968, 0], ["N", "2a", 0, 0, 0]], "relaxed_in": "r²SCAN", "starting_structure": "a measured one from the Crystallography Open Database"}, "values": {"resistivity_300K_microohm_cm": 23, "resistivity_by_axis_300K_microohm_cm": {"a": 38, "c": 13}, "resistivity_rise_300K_percent_per_K": 0.45, "resistivity_77K_microohm_cm": 1.5, "resistivity_of_8nm_wire_along_best_of_three_axes_300K_microohm_cm": 18, "current_weighted_mean_free_path_300K_nm": 5.9, "drude_lifetime_300K_fs": 14, "electronic_thermal_conductivity_by_wiedemann_franz_300K_W_per_m_K": 32, "plasma_energy_eV": 3.9, "plasma_energy_by_axis_eV": {"a": 3.1, "c": 5.2}, "root_mean_square_fermi_speed_1e6_m_per_s": 0.4, "states_of_both_spins_at_fermi_level_per_eV_per_atom": 0.45, "electron_phonon_coupling_lambda": 0.36, "transport_electron_phonon_coupling": 0.37, "phonon_energy_below_which_half_of_the_transport_coupling_lies_meV": 32, "phonon_energy_below_which_half_of_the_resistivity_at_77K_lies_meV": 26}, "ground_state": {"method": "r²SCAN", "program": "dft", "energy_above_hull_meV_per_atom": 0, "magnetic_order": "none"}, "notes_on_the_results": {"notes": ["In μΩ cm, the resistivity is 1207 times the transport coupling, λ_tr, over the square of the plasma energy in eV, times 0.82 for how fully 300 K excites the phonons, and times 0.98 for the rest: the current favours the states that scatter least, and the bands change within kT of the Fermi level. The rise with temperature and the value at 77 K are by Ziman's formula, which at 77 K lay 10 to 80% above the full Boltzmann equation in our tests.", "The wire is a square one along c, the best of three directions at right angles, whose walls scatter every electron diffusely. Wires in other directions may differ: in our two tests on cubic metals, they gave up to 7% more in NiAl, and about twice as much in ReO₃.", "The mean free path isn't scaled to the converged plasma energy, and its convergence with the mesh for the Fermi surface wasn't checked. With an eighth of the points on the mesh for the Fermi surface, the resistivity comes out 3% lower, and changes by up to 3% along single directions, and the wire's differs by 3%. The full mesh's density of states is within 3% of the converged one. The phonons' own mesh wasn't refined."]}, "run_times": {"this_property": ["r²SCAN single point, 2 runs (6 atoms): 5 s (128 k-points) and 8 s (1,100 k-points) on 4 vCPUs (AMD EPYC).", "r²SCAN relaxation (6 atoms, 504 k-points, 3 steps): 8 s on 4 vCPUs (AMD EPYC).", "r²SCAN DFPT electron–phonon coupling with its ground state, Boltzmann resistivity and Eliashberg equations (6 atoms, 432 k-points, 16-point q-mesh, 11,664-point fine k- and q-mesh): 20 min on 16 vCPUs (AMD EPYC).", "Together these used 5.3 vCPU-hours."]}}